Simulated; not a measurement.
{"material": "amorphous Si₀.₇Ti₀.₃O₂ on GaN", "family": "amorphous insulators on GaN and silicon carbide", "design": {"channel": "GaN", "host": "Si", "guest": "Ti", "share": 0.3, "nitrogen": 0}, "what": "one cell of amorphous Si₀.₇Ti₀.₃O₂", "formula": "Ti11O74Si26", "method": "Quenched from the melt with the learned potential PET-MAD, which also gave the vibrations, and relaxed with its cell in r²SCAN (our DFT code). The gap with vibrations is from one snapshot, so its difference from the gap at rest is noisy. A gap is at Γ. It passes over one filled level for every 20 anions, and up to as many empty ones that are spread over fewer than ten atoms. The optical permittivity is from r²SCAN in VASP.", "check_against_measurements": {"summary": "Barriers for holes were compared with 18 photoemission values from three groups, mostly of simple oxides on GaN. A change of insulator within one group's values was 0.63 eV off, against 1.03 eV for predicting no change, but among the metal oxides alone it was hardly better than predicting no change. Barriers for electrons failed the same check (1.6 eV off, no better than no change), and oxynitrides, the interface's own dipole and the other properties are unchecked.", "properties": {"barrier for holes": {"bar": "missed, with an error in a change of 0.63 eV, where 0.5 was allowed and predicting no change gives 1.03", "least_change_taken_as_resolved": "0.65 eV"}}, "failed": {"barrier for electrons": "an error in a change of 1.63 eV, against a bar of 0.50 and 1.60 for predicting no change"}}, "known_limit": "Against 12 measured cases on GaN and SiC, ten of this method's conduction edges were within about 0.8 eV, as often high as low. MgO's was about 3 eV too low, and that of an oxide of Al and Ti 1.5 eV too high. So a change in the barrier for electrons between insulators was no better than predicting none.", "caveats": ["By our own rule, a cell is partly crystallised if its cations' strongest Bragg peak is over half a perfect crystal's. Glassy ones have 0.15 to 0.4 of it, and some lie between.", "The hybrid's gaps of these glasses can miss those of real films by about 2 eV either way. Silica's is 9.9 eV against a measured 8.9 (Afanas'ev and Stesmans, 2000), and MgO's barriers on GaN are 2.3 eV for holes and 0.1 for electrons, against a measured 1.2 and 2.8 (Supardan and colleagues, 2019)."], "quench_ps": 13.8, "partly_crystallised": false, "density_g_cm3": 2.358, "optical_permittivity_zz": 2.469, "gap_ev": {"r2scan": 3.927, "hse06": 5.215, "dielectric_dependent_pbe0": 7.59, "dielectric_dependent_pbe0_with_vibrations": 7.359}, "cations": {"Si": {"anions_around": 4.0, "median_bond_angstrom": 1.618}, "Ti": {"anions_around": 4.818, "median_bond_angstrom": 1.837}}, "largest_force_left_ev_angstrom": 0.052, "structure_from_learned_potential": {"lattice_angstrom": [[11.97, 0.0, 0.0], [0.0, 11.97, 0.0], [0.0, 0.0, 11.97]], "sites_fractional": [["O", 0.3045, 0.384, 0.6903], ["O", 0.8638, 0.8573, 0.9818], ["O", 0.2221, 0.8339, 0.9447], ["Si", 0.3133, 0.2107, 0.291], ["O", 0.6068, 0.5568, 0.1817], ["Ti", 0.4389, 0.0512, 0.7529], ["Si", 0.6604, 0.0518, 0.7767], ["O", 0.8347, 0.5241, 0.2079], ["O", 0.0651, 0.1163, 0.4051], ["O", 0.2346, 0.2223, 0.5909], ["O", 0.8432, 0.6145, 0.6125], ["O", 0.6476, 0.5512, 0.5557], ["O", 0.0548, 0.3697, 0.5823], ["O", 0.1599, 0.7579, 0.3325], ["O", 0.3403, 0.1569, 0.4141], ["Ti", 0.7354, 0.4359, 0.1317], ["Si", 0.8077, 0.1103, 0.599], ["Ti", 0.1361, 0.6762, 0.7098], ["O", 0.9584, 0.7004, 0.268], ["Ti", 0.3428, 0.5312, 0.7323], ["O", 0.7013, 0.7048, 0.9634], ["Si", 0.3171, 0.9843, 0.2451], ["Si", 0.8502, 0.9851, 0.938], ["Si", 0.8331, 0.7382, 0.9286], ["O", 0.5847, 0.8624, 0.4354], ["O", 0.1784, 0.8634, 0.7265], ["O", 0.2352, 0.7817, 0.5452], ["O", 0.819, 0.3142, 0.0998], ["Si", 0.2946, 0.5023, 0.3465], ["O", 0.9733, 0.4411, 0.9033], ["O", 0.7398, 0.0185, 0.5297], ["O", 0.0883, 0.9371, 0.5209], ["Si", 0.4308, 0.497, 0.9862], ["O", 0.9898, 0.164, 0.2114], ["O", 0.9566, 0.0219, 0.863], ["O", 0.0205, 0.2467, 0.0007], ["Ti", 0.9281, 0.3374, 0.4973], ["O", 0.2656, 0.6025, 0.432], ["Si", 0.0222, 0.316, 0.8853], ["O", 0.0784, 0.6225, 0.8379], ["O", 0.0111, 0.7362, 0.6495], ["Si", 0.8344, 0.6458, 0.2682], ["O", 0.6021, 0.7511, 0.6366], ["O", 0.1954, 0.5505, 0.645], ["O", 0.927, 0.0695, 0.6525], ["Ti", 0.6191, 0.6936, 0.1383], ["Si", 0.4919, 0.8437, 0.3403], ["Si", 0.0931, 0.9858, 0.3939], ["Si", 0.6403, 0.5867, 0.9172], ["O", 0.8073, 0.8296, 0.5975], ["O", 0.0957, 0.5536, 0.0522], ["O", 0.1507, 0.3247, 0.8435], ["Ti", 0.6636, 0.8841, 0.5685], ["O", 0.4071, 0.299, 0.2588], ["Si", 0.0605, 0.216, 0.3123], ["Si", 0.051, 0.7968, 0.2606], ["O", 0.8434, 0.7395, 0.7952], ["O", 0.2877, 0.6953, 0.784], ["O", 0.3823, 0.7765, 0.384], ["O", 0.3813, 0.9104, 0.8004], ["O", 0.7035, 0.4873, 0.9811], ["O", 0.5175, 0.6089, 0.9823], ["O", 0.6317, 0.5828, 0.7833], ["O", 0.5948, 0.967, 0.6906], ["Si", 0.0158, 0.5629, 0.9434], ["Si", 0.2782, 0.8292, 0.8211], ["O", 0.2601, 0.4002, 0.4317], ["O", 0.8295, 0.4464, 0.4807], ["O", 0.4388, 0.9608, 0.2976], ["O", 0.5517, 0.104, 0.8386], ["O", 0.8404, 0.2208, 0.5291], ["Ti", 0.5037, 0.4094, 0.2168], ["O", 0.0088, 0.9133, 0.3167], ["Si", 0.2611, 0.7346, 0.419], ["Ti", 0.2285, 0.2261, 0.7566], ["O", 0.2843, 0.0029, 0.5797], ["O", 0.4221, 0.5094, 0.3062], ["O", 0.9488, 0.24, 0.7983], ["O", 0.2938, 0.9054, 0.1388], ["O", 0.3347, 0.1448, 0.8175], ["O", 0.8413, 0.0707, 0.0407], ["O", 0.4892, 0.4044, 0.0626], ["Ti", 0.9104, 0.1972, 0.0894], ["O", 0.4123, 0.4773, 0.8546], ["O", 0.7376, 0.9841, 0.8634], ["Si", 0.9866, 0.1113, 0.7655], ["O", 0.9924, 0.3202, 0.3633], ["Si", 0.3266, 0.1305, 0.5442], ["O", 0.0887, 0.8221, 0.1315], ["O", 0.9114, 0.6408, 0.9788], ["O", 0.3068, 0.5079, 0.0345], ["O", 0.4562, 0.5789, 0.6513], ["O", 0.121, 0.1172, 0.7531], ["Si", 0.2156, 0.5658, 0.1129], ["Si", 0.1951, 0.9031, 0.5944], ["Ti", 0.2023, 0.3941, 0.5712], ["Si", 0.7738, 0.5651, 0.5081], ["O", 0.4389, 0.1318, 0.6184], ["Si", 0.875, 0.7353, 0.663], ["O", 0.644, 0.3596, 0.2312], ["O", 0.7849, 0.6396, 0.395], ["O", 0.3187, 0.1103, 0.2007], ["O", 0.2129, 0.5118, 0.2367], ["O", 0.2182, 0.9719, 0.3395], ["O", 0.2591, 0.6937, 0.1146], ["Si", 0.2145, 0.8158, 0.0792], ["O", 0.7321, 0.1435, 0.709], ["O", 0.5349, 0.7789, 0.2277], ["Si", 0.5873, 0.6207, 0.6566], ["O", 0.755, 0.7275, 0.1935], ["O", 0.1855, 0.2549, 0.2813]]}, "structure_after_r2scan": {"lattice_angstrom": [[12.085, -0.299, -0.04], [-0.299, 12.171, 0.146], [-0.04, 0.146, 11.696]], "sites_fractional": [["O", 0.3017, 0.3879, 0.7007], ["O", 0.8737, 0.8546, 0.9833], ["O", 0.2214, 0.8223, 0.9445], ["Si", 0.3098, 0.2139, 0.2934], ["O", 0.5997, 0.5651, 0.1899], ["Ti", 0.4249, 0.065, 0.7739], ["Si", 0.6655, 0.0263, 0.7685], ["O", 0.8286, 0.5269, 0.206], ["O", 0.0669, 0.1096, 0.4081], ["O", 0.2333, 0.226, 0.6038], ["O", 0.8367, 0.6075, 0.6191], ["O", 0.6481, 0.5269, 0.5568], ["O", 0.0526, 0.3663, 0.5959], ["O", 0.1535, 0.7647, 0.3335], ["O", 0.3327, 0.1624, 0.4215], ["Ti", 0.7319, 0.4317, 0.1335], ["Si", 0.8187, 0.1021, 0.5927], ["Ti", 0.1395, 0.6711, 0.7001], ["O", 0.9534, 0.7003, 0.2721], ["Ti", 0.3451, 0.5367, 0.7303], ["O", 0.7145, 0.7015, 0.955], ["Si", 0.3172, 0.9912, 0.2428], ["Si", 0.8487, 0.9801, 0.9422], ["Si", 0.8455, 0.7386, 0.9239], ["O", 0.5872, 0.8637, 0.4224], ["O", 0.1736, 0.8529, 0.7256], ["O", 0.2386, 0.7845, 0.5425], ["O", 0.8067, 0.3095, 0.1057], ["Si", 0.2939, 0.5064, 0.3499], ["O", 0.9745, 0.4416, 0.904], ["O", 0.7594, 0.0095, 0.5166], ["O", 0.0829, 0.9233, 0.5159], ["Si", 0.4287, 0.5151, 0.9868], ["O", 0.9752, 0.165, 0.2209], ["O", 0.9509, 0.0281, 0.8649], ["O", 0.0063, 0.2499, 0.0088], ["Ti", 0.9306, 0.337, 0.501], ["O", 0.2556, 0.6067, 0.4255], ["Si", 0.0205, 0.3193, 0.8904], ["O", 0.0831, 0.6212, 0.8333], ["O", 0.0171, 0.7199, 0.6314], ["Si", 0.8287, 0.6452, 0.2677], ["O", 0.6201, 0.7327, 0.6126], ["O", 0.1996, 0.5478, 0.6422], ["O", 0.9415, 0.0784, 0.647], ["Ti", 0.6174, 0.6969, 0.1366], ["Si", 0.4905, 0.847, 0.3292], ["Si", 0.0924, 0.9828, 0.3898], ["Si", 0.6445, 0.588, 0.9154], ["O", 0.824, 0.8211, 0.5783], ["O", 0.0971, 0.5577, 0.054], ["O", 0.1514, 0.3295, 0.8586], ["Ti", 0.6795, 0.8728, 0.5529], ["O", 0.3997, 0.3107, 0.2687], ["Si", 0.0589, 0.2122, 0.3167], ["Si", 0.0459, 0.7979, 0.2583], ["O", 0.8623, 0.7468, 0.7881], ["O", 0.294, 0.6976, 0.7777], ["O", 0.3795, 0.7778, 0.3741], ["O", 0.372, 0.9187, 0.8018], ["O", 0.6941, 0.4857, 0.9839], ["O", 0.5266, 0.6189, 0.9826], ["O", 0.6315, 0.5799, 0.7799], ["O", 0.6167, 0.9386, 0.6781], ["Si", 0.0178, 0.5635, 0.9424], ["Si", 0.2763, 0.8247, 0.8193], ["O", 0.2549, 0.4043, 0.4366], ["O", 0.8376, 0.4451, 0.481], ["O", 0.4379, 0.9631, 0.2912], ["O", 0.5613, 0.0815, 0.8297], ["O", 0.8402, 0.2192, 0.5252], ["Ti", 0.4978, 0.4231, 0.2281], ["O", 0.0083, 0.9146, 0.3064], ["Si", 0.2583, 0.7372, 0.4134], ["Ti", 0.2317, 0.2365, 0.775], ["O", 0.2676, 0.0082, 0.5842], ["O", 0.4237, 0.518, 0.322], ["O", 0.9536, 0.2436, 0.7963], ["O", 0.286, 0.9174, 0.1333], ["O", 0.3401, 0.1625, 0.8434], ["O", 0.8345, 0.0639, 0.045], ["O", 0.4672, 0.4219, 0.0736], ["Ti", 0.8949, 0.195, 0.0965], ["O", 0.4193, 0.487, 0.8538], ["O", 0.7354, 0.967, 0.8686], ["Si", 0.9905, 0.1182, 0.7683], ["O", 0.0045, 0.3171, 0.3711], ["Si", 0.3153, 0.1343, 0.554], ["O", 0.0841, 0.8198, 0.1257], ["O", 0.9176, 0.6399, 0.9747], ["O", 0.3061, 0.5453, 0.0182], ["O", 0.4573, 0.5772, 0.641], ["O", 0.1251, 0.1254, 0.7714], ["Si", 0.2176, 0.5755, 0.1124], ["Si", 0.1897, 0.8978, 0.5911], ["Ti", 0.1988, 0.3929, 0.5786], ["Si", 0.7733, 0.5535, 0.5105], ["O", 0.4276, 0.1317, 0.6313], ["Si", 0.8829, 0.7295, 0.6523], ["O", 0.6341, 0.3669, 0.2348], ["O", 0.7787, 0.6318, 0.3962], ["O", 0.3251, 0.118, 0.2021], ["O", 0.223, 0.5047, 0.2301], ["O", 0.2184, 0.9763, 0.3389], ["O", 0.2542, 0.7029, 0.1341], ["Si", 0.2112, 0.8176, 0.0825], ["O", 0.7421, 0.1215, 0.7051], ["O", 0.5317, 0.7863, 0.2143], ["Si", 0.5921, 0.6083, 0.6469], ["O", 0.7547, 0.7291, 0.1926], ["O", 0.1827, 0.2483, 0.2761]]}, "run_times": ["r²SCAN and HSE06 on the channel's crystal in our DFT code (4 atoms): 11 s on 16 vCPUs (Intel Xeon).", "melt, quench and vibrations of the glass with PET-MAD, 6 runs (111 atoms): 951 to 2,157 s each on 4 vCPUs (AMD EPYC, Intel Xeon).", "r²SCAN relaxation of the glass in our DFT code, 6 runs (111 atoms): 108 to 285 s each on 16 vCPUs (AMD EPYC).", "levels of the glass in our DFT code, once with HSE06 and twice with dielectric-dependent PBE0, 6 runs (111 atoms): 272 to 908 s each on 16 vCPUs (AMD EPYC, Intel Xeon).", "melt and quench of the insulator on the channel with PET-MAD, 10 runs (297 atoms): 1,196 to 1,668 s each on 16 vCPUs (AMD EPYC).", "r²SCAN relaxation of the stack in our DFT code, 10 runs (387 atoms): 305 to 554 s each on 16 vCPUs (AMD EPYC)."]}